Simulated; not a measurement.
{"film": "amorphous InGaZnO₄ (cooled at 3 K/ps)", "defect": "an oxygen vacancy", "method": "Plane-wave PAW DFT in VASP 6.6.1, with the potentials In_d, Ga_d_GW, Zn, O and H, at 450 eV, in a periodic amorphous cell of about 72 metal atoms, made self-consistent at the one k-point (¼, ¼, ¼). Each run begins with a rough one in PBEsol, which in a charged cell gives a BRMIX warning, as it starts from neutral atoms. Every run is a single point at a structure that r²SCAN relaxed in our DFT code, in a cell that a learned potential had quenched. A defect's structure is a minimum from a search about one site. It needn't be the lowest there, nor its charge the stable one. The cell has one defect for about 100 O, and a uniform background cancels any charge. Its O are matched to the perfect film's by the least movement, which also names any vacant site, and a distance from the defect is from the nearest of that site and its H. r²SCAN and LAK are meta-GGAs, and HSE06 is a screened hybrid. A quadrupole coupling, as NMR sees it, is C_Q = eQV_zz/h, where V_zz is the largest principal value in size of the electric field gradient at the nucleus, with the atoms at rest and no spin. η is that tensor's asymmetry, from 0 to 1, and near 1 the sign of C_Q means little. Q is 2.85783 for ²H, −25.58 for ¹⁷O, 772 for ¹¹⁵In, 107 for ⁷¹Ga and 122 for ⁶⁷Zn, in mb (Pyykkö, Mol. Phys. 116, 1328, 2018), the last good to 8%. The cores are frozen, so their polarisation is left out. The atoms described are any H, any hydroxyl's O, the nearest metal to any H on metal and, where electrons are trapped, the nearby metal or pair of metals whose spheres gain most s electrons in r²SCAN. Beside an H, those must also match the metals that hold the electrons in our DFT code. If that leaves no O or no metal, the most changed one is added, which is that within 4 Å whose 1s level the defect moves most, up or down. In, Ga and Zn count as bonded to O within 2.65, 2.35 and 2.5 Å, and to H within 2.45, 2.2 and 2.25, and H to O within 1.3.", "film's_making": "The film is modelled by 8 cubic, periodic and stoichiometric cells of 168 atoms, with no surface and no hydrogen of their own. A learned potential cooled each from a melt, at 3 K/ps from 1,900 to 700 K, at no pressure. r²SCAN relaxed the cells to zero pressure, though a cube keeps a shear stress of about 1 GPa, and aged them: it put a vacancy (neutral, and +2) or a proton at each O, or a hydride beside each metal atom, relaxed, undid that and relaxed again, and kept any form that was over 0.04 eV lower with no O–O or metal–metal bond. A wider search can still find lower ones. A sputtered or ALD film isn't made so, and its structure may differ.", "known_errors": "Against PySCF's r²SCAN with all electrons in 11 small molecules, the gradients at In, Ga and Zn were on average 10 to 12% too small with the usual potentials, and 2 to 4% with semicore ones, which free the next s and p shells. With either they were about 4% too small at O, and 3% too large at H. In four cells of amorphous InGaZnO₄, semicore potentials raised In's by 10%, Ga's by 9% and Zn's by 4%. No value here is corrected for that. In five defects' cells with the usual potentials, a cutoff of 600 eV or four k-points moved an element's in r²SCAN by under 1% on average. No larger cell was tried, and no second code has repeated a film.", "lab_check": "Against seven measured couplings of Zn, Ga and O in crystalline oxides and hydroxides, r²SCAN's median miss was 20%, which misses our bar of 15%, LAK's 20% and HSE06's 18%. r²SCAN's were 20 to 26% too small at three Ga, 43% at the one Zn, and up to 17% too large at three O. With semicore potentials, which we tried afterwards, its median miss was 18%. We found none at In or H, or in a film.", "series": "Quadrupole couplings: oxygen vacancies in amorphous InGaZnO₄ (cooled at 3 K/ps)", "cell": {"name": "cell 3, site 72", "atoms_with_no_defect": "In24 Ga24 Zn24 O96", "side_Å": 12.85, "film's_density_g/cm³": 5.88}, "charge": "0", "metals_about_the_vacant_site_in_the_perfect_film": "InGaZn2", "atoms_within_4_Å_of_the_defect_or_described_below,_by_their_numbers_in_this_cell,_xyz_in_Å": "the vacant site: 0.00 0.00 0.00; Ga 43: 0.03 1.59 0.35; Zn 51: 0.88 0.34 -1.62; O 118: -2.08 -0.35 0.98; Zn 69: -2.05 -1.37 -0.57; In 15: 0.59 -1.09 2.21; O 107: 0.44 1.21 2.42; O 99: 2.32 -0.34 1.43; O 142: 2.28 -1.12 -1.31; O 97: -1.58 2.51 0.25; O 149: -0.85 -2.50 -1.52; O 136: 1.45 2.83 0.29; O 143: -0.11 -0.13 -3.26; O 77: -3.07 0.24 -1.58; Ga 31: 3.35 -1.13 0.18; In 3: -3.34 1.27 0.40; O 88: -1.19 -1.63 3.07; O 123: 1.67 2.11 -2.58; Zn 71: 2.55 1.40 2.35; In 17: -1.89 0.95 -3.14; O 125: 0.44 -3.50 1.44; Ga 46: -2.82 -0.57 2.69", "about_this_form": ["In r²SCAN this form's highest filled level lies 0.3 to 0.7 eV under the conduction edge. "], "nuclei": [{"nucleus": "¹⁷O of atom 118", "is": "the most changed O within 4 Å", "neighbours_(and_how_many_O_each_metal_has)": "Zn at 1.84 Å (4 O), Ga at 1.88 Å (5 O), In at 2.14 Å (6 O)", "from_the_defect_Å": 2.32, "in_the_perfect_film": "Ga at 1.86 Å (5 O), Zn at 1.88 Å (5 O), In at 2.10 Å (6 O), Zn at 2.15 Å (5 O)", "moved_from_there_Å": 0.67, "in_the_perfect_film_in_r²SCAN": {"C_Q_MHz": 2.83, "η": 0.89}, "C_Q_MHz": {"r²SCAN": -2.81, "LAK": -2.72, "HSE06": -2.85}, "η": {"r²SCAN": 0.68, "LAK": 0.62, "HSE06": 0.77}}, {"nucleus": "⁷¹Ga of atom 43", "is": "a metal with a share of the trapped electrons", "neighbours": "O at 1.86, 1.89 and 2.14 Å; nearest metal Zn at 2.49 Å", "from_the_defect_Å": 1.63, "in_the_perfect_film": "O at 1.81, 1.84, 1.88 and 1.92 Å; nearest metal Zn at 3.07 Å", "moved_from_there_Å": 0.4, "s_electrons_gained_in_r²SCAN": 0.12, "in_the_perfect_film_in_r²SCAN": {"C_Q_MHz": 16.4, "η": 0.66}, "C_Q_MHz": {"r²SCAN": 26.5, "LAK": 27.4, "HSE06": 28.0}, "η": {"r²SCAN": 0.47, "LAK": 0.53, "HSE06": 0.51}}, {"nucleus": "⁶⁷Zn of atom 51", "is": "a metal with a share of the trapped electrons", "neighbours": "O at 1.97, 2.04 and 2.16 Å; nearest metal Ga at 2.49 Å", "from_the_defect_Å": 1.88, "in_the_perfect_film": "O at 1.94, 1.99, 2.02 and 2.06 Å; nearest metal Zn at 3.07 Å", "moved_from_there_Å": 0.21, "s_electrons_gained_in_r²SCAN": 0.08, "in_the_perfect_film_in_r²SCAN": {"C_Q_MHz": -15.0, "η": 0.46}, "C_Q_MHz": {"r²SCAN": -14.9, "LAK": -15.8, "HSE06": -16.0}, "η": {"r²SCAN": 0.89, "LAK": 0.87, "HSE06": 0.85}}], "other_atoms_within_4_Å": {"columns": "the atom (and its neighbours), its distance from the defect in Å, C_Q in MHz in the perfect film in r²SCAN, the same here in r²SCAN, LAK and HSE06, and η here in r²SCAN", "rows": ["Zn 69 (4 O, was 5 O) 2.52 -26.9 -30.4 -30.7 -31.9 0.72", "In 15 (5 O, was 6 O) 2.53 -382 -440 -437 -469 0.68", "O 107 (InGa2Zn) 2.74 -3.21 -3.68 -3.44 -3.83 0.56", "O 99 (InGaZn) 2.74 5.67 6.00 5.73 6.18 0.22", "O 142 (Ga2Zn) 2.86 3.91 4.16 3.76 4.39 0.45", "O 97 (InGaZn) 2.98 5.43 4.92 4.59 5.20 0.80", "O 149 (InGaZn) 3.04 5.91 5.68 5.34 5.87 0.34", "O 136 (Ga2Zn) 3.19 4.70 4.14 3.85 4.27 0.45", "O 143 (In2Zn) 3.26 5.79 5.58 5.22 5.81 0.61", "O 77 (In3Zn) 3.46 -1.74 2.09 1.84 2.34 0.95", "Ga 31 (4 O) 3.54 13.3 11.8 11.9 12.3 0.33", "In 3 (6 O) 3.60 -200 -133 -131 -141 0.73", "O 88 (In2GaZn) 3.68 2.85 -3.14 -2.93 -3.31 0.84", "O 123 (InGaZn2) 3.73 2.36 2.28 2.22 2.40 0.68", "Zn 71 (4 O) 3.74 26.5 26.9 27.4 27.2 0.78", "In 17 (4 O, was 5 O) 3.79 175 183 180 191 0.19", "O 125 (In4) 3.81 1.31 1.91 1.72 2.10 0.04", "Ga 46 (5 O) 3.94 18.0 18.6 18.7 19.3 0.52"]}, "run_times": ["r²SCAN ground state, with core levels and field gradients, in VASP, 2 runs (167 to 168 atoms): 461 to 847 s each on 16 vCPUs (AMD EPYC).", "LAK ground state, with core levels and field gradients, in VASP (167 atoms): 723 s on 16 vCPUs (AMD EPYC).", "HSE06 ground state, with core levels and field gradients, in VASP (167 atoms): 3,449 s on 16 vCPUs (AMD EPYC)."]}